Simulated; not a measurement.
{"material": "amorphous Hf₀.₈Al₀.₂O₁.₉ on 4H-SiC", "family": "amorphous insulators on GaN and silicon carbide", "design": {"channel": "4H-SiC", "host": "Hf", "guest": "Al", "share": 0.2, "nitrogen": 0}, "what": "one cell of amorphous Hf₀.₈Al₀.₂O₁.₉", "formula": "Al8Hf32O76", "method": "Quenched from the melt with the learned potential PET-MAD, which also gave the vibrations, and relaxed with its cell in r²SCAN (our DFT code). The gap with vibrations is from one snapshot, so its difference from the gap at rest is noisy. A gap is at Γ. It passes over one filled level for every 20 anions, and up to as many empty ones that are spread over fewer than ten atoms. The optical permittivity is from r²SCAN in VASP.", "check_against_measurements": {"summary": "Barriers for holes were compared with 18 photoemission values from three groups, mostly of simple oxides on GaN. A change of insulator within one group's values was 0.63 eV off, against 1.03 eV for predicting no change, but among the metal oxides alone it was hardly better than predicting no change. Barriers for electrons failed the same check (1.6 eV off, no better than no change), and oxynitrides, the interface's own dipole and the other properties are unchecked.", "properties": {"barrier for holes": {"bar": "missed, with an error in a change of 0.63 eV, where 0.5 was allowed and predicting no change gives 1.03", "least_change_taken_as_resolved": "0.65 eV"}}, "failed": {"barrier for electrons": "an error in a change of 1.63 eV, against a bar of 0.50 and 1.60 for predicting no change"}}, "known_limit": "Against 12 measured cases on GaN and SiC, ten of this method's conduction edges were within about 0.8 eV, as often high as low. MgO's was about 3 eV too low, and that of an oxide of Al and Ti 1.5 eV too high. So a change in the barrier for electrons between insulators was no better than predicting none.", "caveats": ["By our own rule, a cell is partly crystallised if its cations' strongest Bragg peak is over half a perfect crystal's. Glassy ones have 0.15 to 0.4 of it, and some lie between.", "The hybrid's gaps of these glasses can miss those of real films by about 2 eV either way. Silica's is 9.9 eV against a measured 8.9 (Afanas'ev and Stesmans, 2000), and MgO's barriers on GaN are 2.3 eV for holes and 0.1 for electrons, against a measured 1.2 and 2.8 (Supardan and colleagues, 2019)."], "quench_ps": 13.8, "partly_crystallised": false, "density_g_cm3": 7.706, "optical_permittivity_zz": 3.814, "gap_ev": {"r2scan": 4.572, "hse06": 5.661, "dielectric_dependent_pbe0": 6.54, "dielectric_dependent_pbe0_with_vibrations": 6.411}, "cations": {"Al": {"anions_around": 4.0, "median_bond_angstrom": 1.783}, "Hf": {"anions_around": 6.156, "median_bond_angstrom": 2.097}}, "largest_force_left_ev_angstrom": 0.04, "structure_from_learned_potential": {"lattice_angstrom": [[11.543, 0.0, 0.0], [0.0, 11.543, 0.0], [0.0, 0.0, 11.543]], "sites_fractional": [["O", 0.6176, 0.1752, 0.3747], ["O", 0.8374, 0.0589, 0.441], ["O", 0.9571, 0.6347, 0.5778], ["O", 0.2634, 0.3309, 0.5524], ["Hf", 0.3152, 0.4878, 0.4803], ["Hf", 0.1702, 0.937, 0.5216], ["Al", 0.6304, 0.6424, 0.9143], ["Hf", 0.8222, 0.2771, 0.1111], ["O", 0.2165, 0.5628, 0.0105], ["O", 0.9041, 0.4398, 0.1598], ["O", 0.9949, 0.9082, 0.4807], ["Hf", 0.5058, 0.8924, 0.9136], ["O", 0.8452, 0.4313, 0.6891], ["O", 0.12, 0.4702, 0.217], ["Al", 0.7673, 0.152, 0.3431], ["Hf", 0.8792, 0.9093, 0.3426], ["Al", 0.696, 0.6835, 0.4464], ["O", 0.0713, 0.3265, 0.7838], ["O", 0.3103, 0.3764, 0.8276], ["Hf", 0.0743, 0.1657, 0.7361], ["O", 0.6245, 0.8835, 0.1734], ["Hf", 0.2086, 0.9821, 0.9714], ["O", 0.47, 0.7915, 0.0525], ["Hf", 0.3226, 0.2375, 0.9463], ["O", 0.0267, 0.6685, 0.3362], ["O", 0.8015, 0.9329, 0.6958], ["Hf", 0.4874, 0.5772, 0.2799], ["O", 0.6484, 0.6669, 0.295], ["O", 0.3987, 0.5781, 0.1285], ["O", 0.4622, 0.9434, 0.3784], ["O", 0.2337, 0.8119, 0.4131], ["O", 0.3446, 0.4511, 0.3066], ["O", 0.6983, 0.6491, 0.0577], ["Hf", 0.3826, 0.6167, 0.7659], ["O", 0.7597, 0.584, 0.8636], ["O", 0.385, 0.4924, 0.6448], ["O", 0.7705, 0.1665, 0.7633], ["O", 0.2898, 0.8964, 0.1151], ["O", 0.4283, 0.1965, 0.8005], ["Hf", 0.5005, 0.0813, 0.4703], ["Hf", 0.6395, 0.8396, 0.6686], ["Hf", 0.3527, 0.0371, 0.7347], ["O", 0.4248, 0.7491, 0.2854], ["Hf", 0.782, 0.0846, 0.6026], ["O", 0.9397, 0.1876, 0.6273], ["O", 0.9819, 0.4405, 0.4302], ["O", 0.8108, 0.7896, 0.4479], ["O", 0.9788, 0.5253, 0.8849], ["Hf", 0.6698, 0.0461, 0.1102], ["O", 0.1799, 0.043, 0.3692], ["Hf", 0.2758, 0.4466, 0.1349], ["Hf", 0.5016, 0.2503, 0.2298], ["Hf", 0.8258, 0.0303, 0.8766], ["O", 0.9658, 0.6577, 0.0865], ["O", 0.1258, 0.8119, 0.9702], ["O", 0.5235, 0.3441, 0.5512], ["O", 0.199, 0.5974, 0.7754], ["O", 0.8111, 0.1268, 0.0179], ["Hf", 0.8529, 0.5352, 0.0098], ["Al", 0.0338, 0.5761, 0.4628], ["O", 0.4099, 0.7302, 0.6439], ["Hf", 0.975, 0.8399, 0.0752], ["O", 0.7881, 0.3785, 0.9836], ["Hf", 0.3999, 0.3174, 0.6726], ["O", 0.8574, 0.8859, 0.9688], ["O", 0.7435, 0.2561, 0.5552], ["O", 0.3832, 0.0173, 0.9267], ["O", 0.5059, 0.5705, 0.8734], ["Hf", 0.1155, 0.0981, 0.2015], ["O", 0.0571, 0.0022, 0.0643], ["O", 0.1725, 0.1021, 0.5992], ["O", 0.4388, 0.6072, 0.444], ["Hf", 0.926, 0.8018, 0.61], ["Hf", 0.4103, 0.7874, 0.4755], ["O", 0.193, 0.3445, 0.0106], ["O", 0.2395, 0.127, 0.0869], ["Al", 0.8335, 0.2882, 0.6805], ["O", 0.1102, 0.8169, 0.6323], ["O", 0.6122, 0.7741, 0.8338], ["O", 0.6428, 0.992, 0.9455], ["O", 0.8194, 0.2897, 0.3109], ["Hf", 0.147, 0.4536, 0.874], ["Al", 0.0582, 0.6061, 0.1941], ["Hf", 0.8772, 0.5854, 0.7392], ["Al", 0.1308, 0.7837, 0.3078], ["Hf", 0.9983, 0.3561, 0.2889], ["Hf", 0.1454, 0.7662, 0.7971], ["O", 0.6993, 0.5357, 0.4798], ["O", 0.8392, 0.8098, 0.2008], ["O", 0.6258, 0.0113, 0.5709], ["O", 0.9858, 0.0534, 0.827], ["Hf", 0.3022, 0.7174, 0.0535], ["O", 0.9703, 0.7439, 0.7785], ["O", 0.1448, 0.2564, 0.3212], ["Hf", 0.2418, 0.1915, 0.4472], ["O", 0.5015, 0.0731, 0.1667], ["O", 0.038, 0.8991, 0.2534], ["O", 0.3418, 0.9388, 0.5693], ["O", 0.4018, 0.3133, 0.0999], ["O", 0.181, 0.5774, 0.4909], ["Al", 0.7013, 0.7486, 0.1749], ["O", 0.3923, 0.1507, 0.5896], ["O", 0.7655, 0.7146, 0.6602], ["O", 0.2131, 0.1365, 0.8522], ["O", 0.4967, 0.9386, 0.7426], ["Hf", 0.4472, 0.9006, 0.2025], ["O", 0.9836, 0.2081, 0.1742], ["O", 0.3923, 0.1883, 0.3595], ["Hf", 0.6588, 0.3763, 0.4544], ["O", 0.329, 0.7517, 0.8815], ["O", 0.5696, 0.4042, 0.2984], ["O", 0.5893, 0.7777, 0.5124], ["O", 0.1763, 0.7071, 0.1853], ["O", 0.6571, 0.2249, 0.1476], ["O", 0.7915, 0.0408, 0.2388], ["O", 0.2187, 0.9308, 0.7927]]}, "structure_after_r2scan": {"lattice_angstrom": [[11.573, 0.029, 0.006], [0.029, 11.639, 0.123], [0.006, 0.123, 11.429]], "sites_fractional": [["O", 0.6147, 0.1706, 0.3782], ["O", 0.8442, 0.0642, 0.4396], ["O", 0.956, 0.6354, 0.5763], ["O", 0.2689, 0.3275, 0.5516], ["Hf", 0.313, 0.4875, 0.4815], ["Hf", 0.1718, 0.9378, 0.5216], ["Al", 0.6305, 0.645, 0.9131], ["Hf", 0.821, 0.2797, 0.1131], ["O", 0.2104, 0.5609, 0.0156], ["O", 0.9113, 0.4379, 0.157], ["O", 0.997, 0.9063, 0.479], ["Hf", 0.5177, 0.899, 0.9132], ["O", 0.8478, 0.4305, 0.6894], ["O", 0.1211, 0.4713, 0.2231], ["Al", 0.7636, 0.1529, 0.3427], ["Hf", 0.8779, 0.9119, 0.3435], ["Al", 0.6924, 0.687, 0.4497], ["O", 0.0711, 0.3256, 0.7866], ["O", 0.3093, 0.3763, 0.8299], ["Hf", 0.0791, 0.1685, 0.7362], ["O", 0.6222, 0.8843, 0.1561], ["Hf", 0.207, 0.9815, 0.9696], ["O", 0.4656, 0.7922, 0.0442], ["Hf", 0.3223, 0.2387, 0.95], ["O", 0.0229, 0.6655, 0.3357], ["O", 0.8102, 0.9362, 0.6958], ["Hf", 0.4875, 0.5762, 0.2787], ["O", 0.6445, 0.6741, 0.2967], ["O", 0.398, 0.5744, 0.1272], ["O", 0.4702, 0.9346, 0.3713], ["O", 0.2311, 0.8116, 0.4139], ["O", 0.3474, 0.4478, 0.3091], ["O", 0.697, 0.6514, 0.0587], ["Hf", 0.3741, 0.6128, 0.7633], ["O", 0.7587, 0.585, 0.8633], ["O", 0.3842, 0.4893, 0.6449], ["O", 0.7775, 0.1689, 0.7603], ["O", 0.2874, 0.8942, 0.1136], ["O", 0.4305, 0.196, 0.807], ["Hf", 0.4964, 0.0684, 0.4715], ["Hf", 0.6489, 0.8436, 0.6689], ["Hf", 0.3545, 0.0381, 0.7372], ["O", 0.4201, 0.7466, 0.2766], ["Hf", 0.7849, 0.0872, 0.6002], ["O", 0.947, 0.1881, 0.6236], ["O", 0.9774, 0.4361, 0.4318], ["O", 0.8031, 0.797, 0.4506], ["O", 0.9755, 0.5202, 0.8891], ["Hf", 0.6691, 0.0508, 0.1072], ["O", 0.1768, 0.0448, 0.3699], ["Hf", 0.275, 0.4439, 0.1383], ["Hf", 0.5034, 0.2489, 0.233], ["Hf", 0.8314, 0.0369, 0.8782], ["O", 0.9627, 0.6594, 0.0874], ["O", 0.1212, 0.8158, 0.9687], ["O", 0.5293, 0.3495, 0.5542], ["O", 0.1912, 0.5919, 0.7741], ["O", 0.8138, 0.1323, 0.0191], ["Hf", 0.8499, 0.5379, 0.0134], ["Al", 0.0288, 0.5709, 0.4625], ["O", 0.377, 0.7277, 0.6369], ["Hf", 0.9747, 0.8408, 0.0771], ["O", 0.7751, 0.3867, 0.9926], ["Hf", 0.4059, 0.3162, 0.6742], ["O", 0.857, 0.8908, 0.9706], ["O", 0.7494, 0.2581, 0.5511], ["O", 0.3842, 0.0086, 0.9258], ["O", 0.5062, 0.5795, 0.8667], ["Hf", 0.1149, 0.0974, 0.2009], ["O", 0.0569, 0.0026, 0.0664], ["O", 0.1791, 0.1001, 0.6013], ["O", 0.4356, 0.6069, 0.4416], ["Hf", 0.9287, 0.8011, 0.612], ["Hf", 0.407, 0.7844, 0.4706], ["O", 0.1917, 0.343, 0.016], ["O", 0.2399, 0.1251, 0.0858], ["Al", 0.8418, 0.2889, 0.6748], ["O", 0.1096, 0.8206, 0.635], ["O", 0.6213, 0.7797, 0.8358], ["O", 0.6474, 0.0055, 0.9377], ["O", 0.8164, 0.2901, 0.3083], ["Hf", 0.1439, 0.4523, 0.8772], ["Al", 0.0584, 0.6053, 0.1929], ["Hf", 0.8779, 0.5829, 0.7403], ["Al", 0.1265, 0.7802, 0.3108], ["Hf", 0.0005, 0.3543, 0.2902], ["Hf", 0.1469, 0.7641, 0.7985], ["O", 0.6996, 0.539, 0.4793], ["O", 0.8367, 0.8125, 0.2028], ["O", 0.6319, 0.0087, 0.5689], ["O", 0.9929, 0.0584, 0.8326], ["Hf", 0.3013, 0.7146, 0.0553], ["O", 0.9719, 0.738, 0.78], ["O", 0.1499, 0.2588, 0.3205], ["Hf", 0.2445, 0.1906, 0.4476], ["O", 0.5013, 0.0742, 0.1637], ["O", 0.0359, 0.8961, 0.2546], ["O", 0.3494, 0.948, 0.5559], ["O", 0.4016, 0.3118, 0.1024], ["O", 0.1759, 0.5712, 0.4894], ["Al", 0.701, 0.7521, 0.1732], ["O", 0.4016, 0.1516, 0.5937], ["O", 0.7689, 0.7167, 0.6619], ["O", 0.2185, 0.1351, 0.8513], ["O", 0.4968, 0.9345, 0.7398], ["Hf", 0.4463, 0.9, 0.1953], ["O", 0.9837, 0.2073, 0.1786], ["O", 0.3932, 0.1797, 0.3597], ["Hf", 0.6624, 0.3805, 0.4541], ["O", 0.3154, 0.7382, 0.8812], ["O", 0.5716, 0.4049, 0.2979], ["O", 0.5829, 0.7715, 0.5237], ["O", 0.1735, 0.7075, 0.1865], ["O", 0.6574, 0.225, 0.1503], ["O", 0.7832, 0.0391, 0.2419], ["O", 0.2223, 0.9295, 0.791]]}, "run_times": ["r²SCAN and HSE06 on the channel's crystal in our DFT code (8 atoms): 8 s on 16 vCPUs (Intel Xeon).", "melt, quench and vibrations of the glass with PET-MAD, 6 runs (116 atoms): 1,861 to 2,797 s each on 4 vCPUs (AMD EPYC).", "r²SCAN relaxation of the glass in our DFT code, 6 runs (116 atoms): 190 to 754 s each on 16 vCPUs (AMD EPYC, Intel Xeon).", "levels of the glass in our DFT code, once with HSE06 and twice with dielectric-dependent PBE0, 6 runs (116 atoms): 586 to 992 s each on 16 vCPUs (AMD EPYC, Intel Xeon).", "melt and quench of the insulator on the channel with PET-MAD, 10 runs (267 atoms): 998 to 1,967 s each on 16 vCPUs (AMD EPYC).", "r²SCAN relaxation of the stack in our DFT code, 10 runs (363 atoms): 202 to 383 s each on 16 vCPUs (AMD EPYC, Intel Xeon)."]}